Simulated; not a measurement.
{"material": "amorphous SiO₂/largely crystalline HfO₂ with an oxide layer of 75% B and 25% La", "family": "dipole layers between amorphous silica and largely crystalline hafnia", "design": {"dopant": "B", "codopant": "La", "share": 25}, "added_cations_1e14_per_cm2": {"B": 5.44, "La": 1.81}, "method": "Learned potentials made this structure. NEP89 quenched the two films, and PET-MAD relaxed them, and then, with every mass set to 25 u, melted the middle of the stack at 5000 K, held it at 3200 K for 4.5 ps, cooled it to 1400 K in 9 ps and then to 100 K, and relaxed it. r²SCAN at 500 eV (PAW, Γ point, dipole correction) then relaxed it for up to 12 steps, towards 0.12 eV/Å. Atoms tagged 0 stayed where the potentials put them, and those tagged 2 moved as one body. The undoped stacks' and crystalline oxides' values were calculated beforehand in the DFT code, with the same PAW files. A threshold shift is the vacuum step of a blank, which is the same stack with a layer of HfO₂, less this stack's.", "check_against_measurements": "This method missed its check: for six elements, differences between mean shifts were 0.32 V off, where 0.25 was allowed and predicting no change gives 0.44. That supports a large change's direction, and not its size. The other quantities are unchecked.", "limits": "There is no silicon channel, gate metal or fixed charge, and the layer was put at the interface by hand. The potentials have no explicit long-range electrostatics. PET-MAD's energies favour large dipoles more than r²SCAN's do, so it probably exaggerates differences between layers. The slab's free faces can set its gap. The melt's height is fixed by an assumed volume for each oxide, which the added thickness mostly repeats.", "note": "This is one small glass. Its step scatters from glass to glass by 0.6 to 1.2 V, depending on the layer, so only the mean of many is a prediction. A state's shares are as the DFT code divides it among the atoms, and another division would give other shares.", "zero_of_the_shifts": "The blank only adds HfO₂ to HfO₂, which should shift nothing, yet its vacuum step lies 0.26 ± 0.05 V from that of the stack with no layer, for an unknown cause. So the zero of these shifts is unsure by about that much, and those from the blank were mostly more negative than the measured ones.", "threshold_shift_of_all_cells_V": {"mean": -0.348, "standard_error": 0.078, "cells": 126, "mean_from_the_stack_with_no_layer": -0.085}, "r2SCAN": {"vacuum_step_hafnia_less_silica_eV": -1.014, "slab_gap_eV": 4.14, "highest_filled_state_shares": {"O": 0.93, "Si": 0.0, "Hf": 0.01, "B": 0.03, "La": 0.03}, "lowest_empty_state_shares": {"O": 0.4, "Si": 0.0, "Hf": 0.6, "B": 0.0, "La": 0.0}, "threshold_shift_V": -0.663, "largest_force_left_eV_per_angstrom": 0.994, "dopants": {"B": {"effective_coordination_number": 2.95, "oxygen_bond_angstrom": 1.37, "share_of_its_oxygens_on_Si": 0.07, "share_of_its_oxygens_on_Hf": 0.5}, "La": {"effective_coordination_number": 4.04, "oxygen_bond_angstrom": 2.332, "share_of_its_oxygens_on_Si": 0.2, "share_of_its_oxygens_on_Hf": 0.4}}, "Si_O_Si_bridges": 47, "oxygens_on_one_Si": 2, "O_O_bonds": 0}, "structure_from_the_learned_potentials": {"cell_angstrom": [10.5, 10.5, 29.0], "elements": "O O O O Si O O Si Si Si O O Si O O O O Si Si O O O O O Si Si O Si O O O O O Si Si Si O Si Si Si Si O O O O O O Si O O O O O O O O O O Si Si Si O O Si O O Si O O O Si O O O Hf O O Hf O O O Hf O O Hf O Hf Hf O O O O Hf Hf Hf O O O Hf Hf O O O O O O O Hf Hf Hf Hf O O Hf Hf O O O O Hf O O Hf Hf O Hf O Hf O O O Hf O O O O O O Hf O O O O O B B O O O O La B O B O O O La O O O B B O", "tags": "01001011111001110110111010011010100000000111001001101010000100000110111021211212122221222112111221122222221111111222111112112112121212122222121111111111111111111111", "positions_angstrom": [[6.782, 2.084, 7.491], [9.462, 8.318, 10.522], [2.41, 1.189, 8.288], [6.141, 0.869, 5.252], [1.222, 6.385, 12.024], [6.708, 7.78, 6.52], [5.302, 7.371, 12.278], [10.446, 0.856, 11.484], [0.005, 5.167, 9.748], [6.906, 7.133, 12.167], [1.38, 0.715, 10.774], [4.824, 8.987, 5.372], [7.979, 6.825, 6.938], [4.997, 2.237, 11.968], [4.47, 6.128, 10.052], [1.031, 6.245, 10.42], [10.348, 5.186, 8.173], [2.526, 0.319, 9.699], [8.53, 7.182, 9.822], [9.706, 1.882, 7.894], [9.999, 10.075, 12.416], [5.52, 5.639, 14.711], [0.408, 3.733, 10.372], [5.014, 4.557, 7.688], [5.313, 0.849, 11.145], [10.426, 5.354, 6.558], [1.465, 5.712, 6.106], [0.932, 3.472, 11.902], [2.217, 9.291, 9.264], [2.702, 5.34, 8.384], [2.476, 3.023, 11.974], [10.083, 3.88, 6.001], [0.029, 2.205, 12.409], [9.359, 0.531, 8.728], [7.016, 2.098, 5.878], [4.957, 0.007, 5.98], [5.346, 5.989, 5.43], [6.513, 0.741, 8.348], [1.21, 9.049, 8.012], [5.143, 7.518, 6.04], [9.977, 2.309, 6.347], [7.102, 7.206, 10.561], [7.181, 3.969, 14.375], [0.853, 4.918, 12.676], [9.336, 6.486, 6.062], [7.905, 10.429, 8.367], [3.898, 0.352, 10.506], [2.366, 6.455, 7.257], [0.948, 1.643, 6.012], [6.097, 10.383, 12.109], [6.168, 1.222, 9.823], [7.331, 5.355, 7.127], [0.235, 7.508, 12.672], [8.602, 1.874, 5.538], [4.017, 3.575, 9.92], [1.222, 7.476, 7.802], [6.362, 3.542, 5.478], [3.753, 7.246, 6.903], [2.174, 0.802, 6.692], [4.233, 6.32, 11.667], [5.979, 4.816, 6.408], [10.334, 9.829, 8.287], [5.356, 10.391, 7.577], [4.13, 4.898, 9.005], [1.809, 9.721, 6.664], [2.774, 6.803, 12.22], [3.985, 3.399, 11.543], [3.577, 0.885, 5.872], [9.364, 0.934, 10.292], [4.404, 4.797, 12.251], [9.608, 8.532, 12.114], [8.545, 7.534, 8.258], [7.59, 5.647, 21.922], [5.908, 6.44, 20.044], [2.339, 6.766, 22.219], [9.506, 3.744, 19.595], [3.951, 6.54, 18.342], [9.341, 1.514, 22.22], [5.849, 3.92, 19.839], [7.588, 8.173, 21.73], [4.34, 4.013, 17.905], [4.089, 4.182, 23.319], [4.08, 2.926, 21.736], [5.839, 8.139, 23.682], [2.338, 1.517, 22.22], [6.775, 8.748, 16.405], [5.841, 6.765, 22.214], [4.088, 9.432, 23.317], [2.342, 5.332, 23.748], [9.338, 0.78, 19.97], [7.445, 1.043, 18.106], [0.586, 8.172, 21.732], [6.071, 7.645, 18.173], [9.202, 2.207, 18.188], [4.054, 0.109, 19.64], [5.842, 5.331, 23.742], [0.587, 2.923, 21.738], [4.092, 1.363, 18.058], [2.577, 2.789, 17.854], [5.84, 1.515, 22.218], [9.34, 2.887, 23.69], [2.336, 8.139, 23.688], [5.839, 0.079, 23.745], [2.34, 0.081, 23.746], [4.088, 0.4, 21.926], [7.588, 2.923, 21.734], [7.677, 1.792, 14.828], [9.372, 7.29, 18.23], [7.626, 4.923, 19.652], [0.594, 4.897, 19.924], [4.168, 5.098, 19.703], [2.285, 6.414, 20.2], [10.068, 0.093, 17.477], [0.589, 9.428, 23.317], [7.59, 9.427, 23.315], [9.34, 0.078, 23.747], [9.437, 0.356, 15.209], [2.323, 1.036, 20.179], [0.586, 5.987, 18.278], [7.418, 10.328, 19.67], [5.561, 9.278, 19.258], [7.59, 0.398, 21.928], [2.102, 7.512, 18.469], [5.88, 2.59, 18.178], [9.338, 8.136, 23.685], [0.717, 0.05, 19.299], [9.306, 6.265, 20.13], [7.591, 4.181, 23.315], [9.438, 2.529, 16.24], [9.338, 5.33, 23.744], [7.637, 3.575, 18.107], [0.59, 4.18, 23.321], [2.628, 9.442, 18.782], [5.838, 2.89, 23.686], [4.779, 7.677, 16.548], [0.59, 0.396, 21.927], [0.591, 5.645, 21.928], [2.338, 2.89, 23.692], [9.341, 6.764, 22.215], [4.081, 8.175, 21.732], [2.354, 3.973, 19.508], [4.088, 5.649, 21.927], [7.225, 5.798, 12.991], [0.318, 8.547, 18.982], [8.908, 1.622, 15.429], [6.577, 5.163, 14.062], [7.587, 6.204, 18.048], [9.939, 7.59, 16.343], [5.948, 2.773, 16.124], [2.289, 3.715, 16.236], [3.653, 5.549, 15.927], [10.265, 10.279, 16.177], [0.79, 1.954, 18.372], [0.682, 8.101, 16.109], [9.048, 5.696, 10.226], [5.126, 9.173, 14.702], [7.976, 8.65, 18.808], [7.024, 10.061, 14.123], [1.854, 7.428, 16.411], [0.755, 9.434, 15.743], [8.086, 8.217, 12.751], [6.865, 2.934, 15.172], [5.528, 8.551, 15.814], [5.825, 1.206, 20.092]]}, "structure_after_r2SCAN": {"cell_angstrom": [10.5, 10.5, 29.0], "elements": "O O O O Si O O Si Si Si O O Si O O O O Si Si O O O O O Si Si O Si O O O O O Si Si Si O Si Si Si Si O O O O O O Si O O O O O O O O O O Si Si Si O O Si O O Si O O O Si O O O Hf O O Hf O O O Hf O O Hf O Hf Hf O O O O Hf Hf Hf O O O Hf Hf O O O O O O O Hf Hf Hf Hf O O Hf Hf O O O O Hf O O Hf Hf O Hf O Hf O O O Hf O O O O O O Hf O O O O O B B O O O O La B O B O O O La O O O B B O", "tags": "01001011111001110110111010011010100000000111001001101010000100000110111021211212122221222112111221122222221111111222111112112112121212122222121111111111111111111111", "positions_angstrom": [[6.782, 2.084, 7.491], [9.503, 8.356, 10.506], [2.41, 1.189, 8.288], [6.141, 0.869, 5.252], [1.213, 6.416, 11.995], [6.708, 7.78, 6.52], [5.25, 7.485, 12.224], [10.48, 0.889, 11.473], [-0.044, 5.192, 9.749], [6.868, 7.303, 12.218], [1.412, 0.727, 10.777], [4.824, 8.987, 5.372], [7.979, 6.825, 6.938], [4.952, 2.252, 11.961], [4.492, 6.148, 10.014], [0.988, 6.273, 10.397], [10.348, 5.186, 8.173], [2.562, 0.314, 9.703], [8.517, 7.237, 9.837], [9.706, 1.882, 7.894], [9.993, 10.132, 12.443], [5.339, 5.791, 14.608], [0.373, 3.76, 10.37], [5.014, 4.557, 7.688], [5.331, 0.872, 11.165], [10.426, 5.354, 6.558], [1.465, 5.712, 6.106], [0.91, 3.522, 11.897], [2.223, 9.295, 9.259], [2.702, 5.34, 8.384], [2.459, 3.102, 11.982], [10.083, 3.88, 6.001], [0.024, 2.236, 12.398], [9.359, 0.531, 8.728], [7.016, 2.098, 5.878], [4.957, 0.007, 5.98], [5.346, 5.989, 5.43], [6.513, 0.741, 8.348], [1.21, 9.049, 8.012], [5.143, 7.518, 6.04], [9.977, 2.309, 6.347], [7.113, 7.353, 10.604], [6.911, 4.03, 14.3], [0.794, 4.969, 12.658], [9.336, 6.486, 6.062], [7.905, 10.429, 8.367], [3.927, 0.297, 10.54], [2.366, 6.455, 7.257], [0.948, 1.643, 6.012], [6.222, 10.512, 12.152], [6.153, 1.235, 9.816], [7.331, 5.355, 7.127], [0.276, 7.576, 12.659], [8.602, 1.874, 5.538], [3.987, 3.578, 9.912], [1.222, 7.476, 7.802], [6.362, 3.542, 5.478], [3.753, 7.246, 6.903], [2.174, 0.802, 6.692], [4.252, 6.359, 11.632], [5.979, 4.816, 6.408], [10.334, 9.829, 8.287], [5.356, 10.391, 7.577], [4.13, 4.898, 9.005], [1.809, 9.721, 6.664], [2.77, 6.805, 12.151], [3.974, 3.44, 11.539], [3.577, 0.885, 5.872], [9.38, 0.934, 10.295], [4.454, 4.836, 12.194], [9.63, 8.569, 12.097], [8.545, 7.534, 8.258], [7.836, 6.48, 22.307], [6.173, 7.273, 20.435], [2.584, 7.599, 22.604], [9.773, 4.552, 19.938], [4.238, 7.513, 18.73], [9.586, 2.348, 22.605], [6.077, 4.768, 20.246], [7.834, 9.006, 22.115], [4.556, 4.847, 18.317], [4.334, 5.016, 23.704], [4.326, 3.759, 22.121], [6.085, 8.972, 24.067], [2.584, 2.351, 22.605], [7.25, 9.336, 16.795], [6.086, 7.598, 22.599], [4.334, 10.265, 23.702], [2.587, 6.165, 24.134], [9.572, 1.578, 20.338], [7.656, 1.815, 18.509], [0.831, 9.006, 22.118], [6.388, 8.387, 18.565], [9.41, 2.967, 18.525], [4.302, 0.902, 20.045], [6.088, 6.164, 24.127], [0.833, 3.757, 22.122], [4.343, 2.158, 18.485], [2.808, 3.549, 18.336], [6.086, 2.348, 22.604], [9.585, 3.721, 24.075], [2.582, 8.973, 24.073], [6.085, 0.912, 24.13], [2.586, 0.914, 24.131], [4.334, 1.234, 22.311], [7.834, 3.756, 22.119], [7.565, 2.084, 15.295], [9.64, 8.095, 18.576], [7.902, 5.697, 20.072], [0.826, 5.731, 20.312], [4.414, 5.991, 20.053], [2.544, 7.252, 20.576], [10.316, 0.862, 17.824], [0.834, 10.261, 23.702], [7.835, 10.261, 23.7], [9.586, 0.911, 24.132], [9.539, 0.912, 15.574], [2.559, 1.871, 20.549], [0.849, 6.808, 18.649], [7.647, 11.107, 20.064], [5.801, 10.105, 19.553], [7.836, 1.231, 22.313], [2.353, 8.336, 18.834], [6.107, 3.394, 18.612], [9.584, 8.97, 24.07], [0.955, 0.849, 19.677], [9.576, 7.083, 20.525], [7.836, 5.014, 23.7], [9.337, 3.099, 16.531], [9.584, 6.164, 24.129], [7.865, 4.341, 18.537], [0.836, 5.013, 23.706], [2.858, 10.268, 19.173], [6.084, 3.724, 24.072], [5.617, 7.715, 16.707], [0.836, 1.23, 22.312], [0.837, 6.478, 22.313], [2.584, 3.723, 24.077], [9.587, 7.597, 22.6], [4.326, 9.008, 22.117], [2.591, 4.812, 19.926], [4.334, 6.482, 22.312], [7.155, 5.936, 13.008], [0.561, 9.357, 19.357], [8.839, 2.085, 15.829], [6.401, 5.282, 14.002], [7.904, 6.954, 18.477], [10.289, 8.383, 16.704], [6.118, 3.538, 16.562], [2.478, 4.379, 16.684], [3.892, 6.127, 16.239], [10.486, 11.002, 16.53], [0.991, 2.741, 18.728], [1.027, 8.91, 16.471], [8.999, 5.733, 10.22], [6.085, 8.95, 14.73], [8.237, 9.424, 19.25], [7.454, 10.461, 14.029], [2.212, 8.254, 16.764], [1.06, 10.247, 16.107], [8.134, 8.312, 12.757], [6.794, 3.3, 15.432], [6.335, 8.656, 16.003], [6.062, 2.018, 20.496]]}, "run_times": ["melt and quench of 2 cells with the learned potential PET-MAD, 64 runs (164 atoms): 2,804 to 8,060 s each on 4 vCPUs (AMD EPYC, Intel Xeon).", "r²SCAN relaxation, 128 runs (164 atoms): 140 to 1,223 s each on 16 vCPUs (AMD EPYC, Intel Xeon).", "HSE06 single point, 4 runs (164 atoms): 433 to 554 s each on 16 vCPUs (AMD EPYC)."]}